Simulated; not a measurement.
{"formula": "RbNTeO3F4", "space_group": "P-1", "property": "band gap", "method": {"name": "HSE06, without phonons or spin–orbit coupling, but for the values that name the coupling", "program": "dft", "known_error": "In our tests on crystals other than halides to which it gave 4 to 6 eV, HSE06 missed 14 measured band gaps by 0.4 eV on average, nearly always too narrow, and 28 edges of absorption by as much, either way."}, "notes": ["The nitrate ion also absorbs light near 4.1 eV, by an excitation within the ion, which a band gap leaves out (in water at 303 nm: Holliman et al., 2017, Sci. Rep. 7, 11105).", "HSE06's band edges were sought on its k-mesh, at points where the ground state's bands lie at or near their edges, and where its own levels pointed to a narrower gap. So a place that symmetry doesn't fix is usually taken from those bands, and is only rough.", "The change that spin–orbit coupling makes to the gap is from HSE06 made self-consistent with it.", "Coordinates of k are in the reciprocal axes of the conventional cell."], "structure": {"cell": {"a": 8.92, "b": 9.091, "c": 9.457, "alpha": 76.5, "beta": 74.16, "gamma": 61.74}, "sites": [["Rb", "2i", 0.091, 0.141, 0.1409], ["Rb", "2i", 0.391, 0.3454, 0.7548], ["N", "2i", 0.1541, 0.5265, 0.149], ["N", "2i", 0.313, 0.0006, 0.5045], ["Te", "2i", 0.1191, 0.6706, 0.4233], ["Te", "2i", 0.3974, 0.8303, 0.812], ["O", "2i", 0.0398, 0.672, 0.1377], ["O", "2i", 0.1835, 0.4202, 0.0723], ["O", "2i", 0.2312, 0.0214, 0.6407], ["O", "2i", 0.2492, 0.1118, 0.4066], ["O", "2i", 0.25, 0.4817, 0.2476], ["O", "2i", 0.4495, 0.8723, 0.4812], ["F", "2i", 0.0982, 0.5035, 0.598], ["F", "2i", 0.1099, 0.7943, 0.5667], ["F", "2i", 0.1663, 0.9364, 0.9141], ["F", "2i", 0.2204, 0.8127, 0.2843], ["F", "2i", 0.3103, 0.6717, 0.8012], ["F", "2i", 0.3535, 0.54, 0.4428], ["F", "2i", 0.4013, 0.0202, 0.8792], ["F", "2i", 0.4404, 0.7108, 0.0025]], "relaxed_in": "r²SCAN", "starting_structure": "a calculated one from the Materials Project"}, "values": {"band_gap_eV": 5.43, "gap_type": "indirect, but nearly direct", "valence_top_at": "zone-boundary point k = (0.5, 0.5, 0)", "conduction_bottom_at": "near k = (0.33, 0.2, 0.17)", "least_direct_gap_eV": 5.45, "least_direct_gap_at": "near k = (0.36, 0.29, 0.12)", "band_gap_with_spin_orbit_eV": 5.42, "least_direct_gap_with_spin_orbit_eV": 5.44}, "ground_state": {"method": "r²SCAN", "program": "dft", "energy_above_hull_meV_per_atom": 0, "band_gap_eV": 4.11, "band_gap_with_spin_orbit_eV": 4.1, "magnetic_order": "none"}, "notes_on_the_results": {"notes": ["At their nearest, the two edges' k-points lie 0.27 Å⁻¹ apart.", "The remaining notes are on the crystal's structure and ground state.", "The crystal's relaxation began in space group P1 with 40 atoms in the primitive cell, and ended within 0.03 Å of the higher symmetry of space group P-1."]}, "run_times": {"this_property": ["HSE06 single point with band energies (40 atoms, 12 k-points, bands at 8 k-points): 48 s on 32 vCPUs (AMD EPYC).", "HSE06 single point with band energies (40 atoms, 8 k-points, bands at 2 k-points): 39 s on 16 vCPUs (AMD EPYC).", "HSE06+SOC single point with band energies (40 atoms, 8 k-points, bands at 2 k-points): 6.1 min on 32 vCPUs (AMD EPYC).", "Together these used 3.9 vCPU-hours."]}}